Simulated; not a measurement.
{"formula": "ZnSb2O6", "space_group": "P4_2/mnm", "property": "point defect", "of": {"defect": "F on O's site", "site": ["O", "8j", 0.3007, 0.3007, 0.3267]}, "method": {"name": "HSE06 supercell at one k-point, with the atoms held where r²SCAN left them after a search in PBEsol, and corrected for its size", "program": "VASP 6.6.1, with our DFT code for the band gap and the permittivities, and pydefect 0.10.1 for the correction"}, "notes": ["Charges from +1 to −1 were calculated, in a supercell of 90 atoms whose images lie 10.4 Å apart. There, at one mean-value k-point, away from Γ, VASP relaxed eleven defect structures with PBEsol, and then, with r²SCAN, the best at each charge that the defect held. A relaxation stops, often at its first step in the second functional, once it is predicted to gain under 4 meV more in the first or 8 meV in the second, and that gain is counted. One that runs out of steps may have up to 50 meV left. The size correction (after Kumagai and Oba) uses a static permittivity of 10.0 to 12.6 by axis. Of two sites it is on the one that is lowest at a charge of +1, by 0.06 eV in PBEsol. Its other charges were started only there, and on another site its levels may differ.", "Only the nearest neighbours are listed, so longer bonds may be left out.", "The remaining notes are on the crystal's structure and ground state.", "The gap of an oxide of Zn, Cd, In or tetravalent Sn in r²SCAN is often half the real one."], "caution": "Some of these results are doubtful; see the notes after them.", "structure": {"cell": {"a": 4.682, "c": 9.294}, "sites": [["Zn", "2a", 0, 0, 0], ["Sb", "4e", 0, 0, 0.3322], ["O", "4f", 0.3111, 0.3111, 0], ["O", "8j", 0.3007, 0.3007, 0.3267]], "relaxed_in": "r²SCAN", "starting_structure": "a measured one from the Crystallography Open Database"}, "values": {"host_band_gap_eV": 2.77, "stable_charges": [1, 0], "transition_levels": [{"charges": "+1/0", "above_valence_band_eV": 2.74, "below_conduction_band_eV": 0.03, "kind": "shallow donor"}]}, "ground_state": {"method": "r²SCAN", "program": "our DFT code", "energy_above_hull_meV_per_atom": 0, "magnetic_order": "none"}, "notes_on_the_results": {"notes": ["VASP then ran HSE06 on two of the defect's structures and on the perfect cell, with the atoms held. Those are the states that were stable in r²SCAN or might become so, and the hybrid hasn't tested any other charge. The valence-band top is the perfect cell's highest level, moved by r²SCAN's step from its k-point to the true top, and the gap of 2.8 eV is HSE06's by our DFT code. These values leave out spin–orbit coupling, which hardly changes the ground state's gap.", "As the Fermi level rises through the gap, the defect's charge goes from +1 to 0. (+1/0) is shallow: no deeper state of its electron was found, and a hydrogen-like model with a calculated band mass of 0.25 free-electron masses binds it by roughly 0.025 eV. No negative state was found to be stable in the gap.", "Counting from the valence-band top, the study from r²SCAN's energies, in the same gap, has (+1/0) shallow, about 0.025 eV from the conduction-band bottom by a hydrogen-like model.", "At a charge of +1, it has 2 Sb at 2.13 Å and 1 Zn at 2.25 Å, where O had 2 Sb at 1.99 Å and 1 Zn at 2.08 Å.", "In HSE06 some of the charge is in a band at a charge of 0, so that state is left out.", "At a charge of −1 the extra electrons spread widely from each of the search's usual starting structures that settled in PBEsol, whose conduction band lies too low. So four distorted starting structures were relaxed again at a k-point where that band lies 0.97 eV higher. None gave a settled structure with those electrons localised in the gap. A DX centre isn't ruled out.", "These further numbers aren't settled. A state at a charge of 0 isn't counted, since some of the charge is in a band. If it is counted, then by HSE06's own states, at +1 and 0, (+1/0) lies 0.51 eV inside the conduction band. The energy of so spread an electron depends on the cell. At its one k-point, the perfect crystal's lowest empty level lies 0.82 eV above the conduction-band bottom, and the electron gains up to 0.13 eV by exchange with itself.", "A shallow level's depth isn't the hybrid's own, since the model takes its mass and permittivity from the study in r²SCAN. HSE06 often makes so wide a gap too narrow, by a few tenths of an eV or, in the widest, by over 2 eV, so levels may lie further from one edge or both than is given, and one just inside the true gap may be missed."], "on_the_method": {"known_error": "Twenty donors' levels were 0.13 eV from measured ones on average, but the eight deeper than 0.1 eV were 0.3 off and the worst 1.2."}}, "run_times": {"this_property": ["Our DFT code, r²SCAN single point (18 atoms, 75 k-points): 7 s on 4 vCPUs (Intel Xeon 6975P-C).", "Our DFT code, HSE06 single point with band energies (18 atoms, 75 k-points, bands at 2 k-points): 68 s on 16 vCPUs (AMD EPYC).", "Our DFT code, r²SCAN single point with band energies (18 atoms, 108 k-points, bands at 4 k-points): 11 s on 4 vCPUs (Intel Xeon Platinum 8488C).", "Our DFT code, r²SCAN DFPT Γ-point phonons, permittivity and Born charges with their ground state (18 atoms, 64 k-points, further k-points of its own for the field's response): 2.4 min on 4 vCPUs (AMD EPYC).", "pydefect, finite-size charge corrections, 12 runs: 2 to 3 s each on 4 vCPUs (AMD EPYC), summing to 27 s.", "Its runs, timed or not, include those on the perfect crystal, and the semilocal search for the defect's structures."]}}